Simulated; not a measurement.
{"formula": "K3Y(BO3)2", "space_group": "P-3m1", "property": "spin–orbit splittings at the band edges", "method": {"name": "r²SCAN with spin–orbit coupling", "program": "dft", "known_error": "In our tests on 11 semiconductors with no atom heavier than tellurium, r²SCAN's split-off energies were typically 5% under the measured ones (in Carrier and Wei, arXiv:cond-mat/0403409), while its gaps are usually too narrow, and its spin splittings have had only one test against measurement (Sakano et al., arXiv:1205.3005)."}, "notes": ["The bands, and so the gap, were made self-consistent with spin–orbit coupling, with no atom moved.", "The crystal has an inversion, which with time reversal keeps every level twofold, so no band's spins are split.", "The remaining notes are on the crystal's structure and ground state.", "The gap in r²SCAN is typically 20 to 30% too narrow, by our tests."], "caution": "The crystal's structure or ground state is in some doubt; see the notes after the results.", "values": {"r²SCAN_gap_without_the_coupling_eV": 3.52, "r²SCAN_gap_with_the_coupling_eV": 3.52, "valence_top_at": "Γ", "conduction_bottom_at": "Γ", "valence_spin_splitting_meV": 0, "valence_spin_splitting_coefficient_α_eV_Å": 0, "conduction_spin_splitting_meV": 0, "conduction_spin_splitting_coefficient_α_eV_Å": 0}, "structure": {"cell": {"a": 5.524, "c": 6.797}, "sites": [["K", "1a", 0, 0, 0], ["K", "2d", "1/3", "2/3", 0.2571], ["Y", "1b", 0, 0, 0.5], ["B", "2d", "1/3", "2/3", 0.702], ["O", "6i", 0.1887, 0.8113, 0.7012]], "relaxed_in": "r²SCAN", "starting_structure": "a calculated one from the Alexandria database"}, "ground_state": {"method": "r²SCAN", "program": "dft", "energy_above_hull_meV_per_atom": 6, "magnetic_order": "none"}, "notes_on_the_results": {"notes": ["Without the coupling, neither edge is a threefold level that lies clear of the other bands, so no split-off energy is given.", "The remaining notes are on the crystal's structure and ground state.", "The crystal lies 6 meV per atom above another structure of this formula, one from the Materials Project in space group Pnnm."]}, "run_times": {"this_property": ["r²SCAN+SOC single point with band energies (12 atoms, 4×4×4 k-mesh, with a search for the band edges over many further k-points): 12 s on 16 vCPUs (Intel Xeon)."]}}